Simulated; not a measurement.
{"formula": "C7H12N2O6", "space_group": "P2_1", "property": "refractive index and optical absorption", "method": {"name": "r²SCAN+rVV10 by independent particles, moved to HSE06's gap, without excitons, local fields, phonons or spin–orbit coupling", "program": "dft", "known_error": "In our tests on three crystals of molecules or rare-gas atoms the refractive index was 6 to 9% too high, partly because their relaxed cells are denser than the measured ones."}, "notes": ["Local fields, which are strong in a molecule or a molecular ion, would lower the index most along its bonds, and can halve the birefringence, though they hardly changed a carbonate's.", "The onsets rest on HSE06's gap, which is too narrow in such crystals, and leave out excitons, which lower a real edge and so take back much of that error, or reverse it. In our two tests, that gap lay 0.3 and 0.4 eV above the measured edge of absorption.", "Coordinates of k are in the reciprocal axes of the conventional cell.", "The remaining notes are on the crystal's structure and ground state.", "In a crystal of molecules, the gap in r²SCAN+rVV10 was typically 35 to 45% narrower than by G₀W₀ in our tests."], "values": {"refractive_index_at_long_wavelengths": 1.68, "electronic_permittivity": 2.82, "refractive_index_at_589_nm": 1.72, "refractive_index_at_589_nm_by_polarisation": {"along b": 1.51, "at 39° from a": 1.79, "at 26° from c": 1.83}, "birefringence_at_long_wavelengths": 0.28, "birefringence_at_589_nm": 0.316, "abbe_number": 23, "onset_of_direct_absorption_at_1_per_μm_eV": 4.17, "onset_above_band_gap_eV": 0.28, "onset_of_direct_absorption_at_10_per_μm_eV": 4.23, "direct_absorption_at_589_nm_per_μm": 0, "efficiency_of_an_ideal_solar_cell_0.5_μm_thick_by_direct_absorption_percent": 0.0}, "structure": {"cell": {"a": 6.136, "b": 6.199, "c": 12.677, "beta": 102.15}, "sites": [["C", "2a", 0.0255, 0, 0.1253], ["C", "2a", 0.0125, 0.3085, 0.4417], ["C", "2a", 0.1601, 0.2954, 0.5504], ["C", "2a", 0.1751, 0.6127, 0.8463], ["C", "2a", 0.2123, 0.326, 0.3933], ["C", "2a", 0.3508, 0.3055, 0.5004], ["C", "2a", 0.3867, 0.5417, 0.9233], ["H", "2a", -0.0025, 0.8904, 0.8019], ["H", "2a", 0.0717, 0.8206, 0.2628], ["H", "2a", 0.1266, 0.8935, 0.9335], ["H", "2a", 0.1852, 0.5818, 0.7628], ["H", "2a", 0.2598, 0.7684, 0.1799], ["H", "2a", 0.2749, 0.9334, 0.836], ["H", "2a", 0.3401, 0.8009, 0.5158], ["H", "2a", 0.3591, 0.165, 0.7319], ["H", "2a", 0.3729, 0.5688, 1.0068], ["H", "2a", 0.4145, 0.3703, 0.9125], ["H", "2a", 0.4557, 0.4878, 0.2551], ["H", "2a", 0.4692, 0.1293, 0.0922], ["O", "2a", 0.0842, 0.054, 0.0414], ["O", "2a", 0.132, 0.2811, 0.6443], ["O", "2a", 0.1917, 0.8044, 0.595], ["O", "2a", 0.2448, 0.3503, 0.3005], ["O", "2a", 0.438, 0.798, 0.4583], ["O", "2a", 0.4687, 0.0862, 0.7862], ["N", "2a", 0.1206, 0.8456, 0.192], ["N", "2a", 0.1424, 0.8488, 0.8565]], "relaxed_in": "r²SCAN+rVV10", "starting_structure": "a measured one from the Crystallography Open Database"}, "ground_state": {"method": "r²SCAN+rVV10", "program": "dft", "energy_above_hull_meV_per_atom": 184, "magnetic_order": "none"}, "notes_on_the_results": {"notes": ["Every transition is moved up by 1.08 eV, which makes the least direct gap 3.89 eV, as in HSE06. That is also its band gap.", "The transition across r²SCAN+rVV10's least direct gap, at the zone-boundary point k = (0.5, 0, 0), is forbidden or nearly so: its Kane energy 2|p|²/m is under 0.01 eV. The first transition at that point whose mean Kane energy is 1 eV or more lies 0.32 eV higher.", "Some polarisation reaches 1 per μm at 4.08 eV, and at 4.77 eV all of them do, a spread of 0.69 eV. The first polarisation lies perpendicular to the bc plane and the last at 4° from c, 85° apart.", "Up to 11 eV, the mean ε₂, smoothed by 0.1 eV, has peaks of 4.5 at 5.4 eV, 1.9 at 7.4 eV, 2.0 at 8.3 eV and 1.1 at 9.5 eV.", "The remaining notes are on the crystal's structure and ground state.", "Its volume ends 6% smaller than in the measured structure from which it began. The calculation leaves out thermal and zero-point expansion."]}, "run_times": {"this_property": ["HSE06 single point with band energies (54 atoms, 24 k-points, bands at 4 k-points): 35 s on 16 vCPUs (AMD EPYC).", "r²SCAN+rVV10 single point with independent-particle optics (54 atoms, 40 k-points, 20-point k-mesh for the optics, 207 bands, k·p interpolation between the k-points): 46 s on 16 vCPUs (AMD EPYC).", "r²SCAN+rVV10 single point with independent-particle optics (54 atoms, 40 k-points, 1 k-point for the optics, 73 empty bands): 36 s on 16 vCPUs (AMD EPYC).", "Together these used 31 vCPU-minutes."]}}